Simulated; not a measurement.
{"formula": "LiTlNpSe3", "space_group": "Cmcm", "property": "Mössbauer parameters", "of": {"nucleus": "237Np"}, "method": {"name": "r²SCAN+rVV10", "program": "dft", "known_error": "In our tests its isomer shifts missed 6 measured ones by 6 mm/s on average, of a range of 92."}, "notes": ["The parameters are for atoms at rest. They are calculated with harder PAW data than usual. Velocities are for the γ ray of 59.54 keV. The coupling is eQVzz, for the ground level's tabulated quadrupole moment Q of +3886 mb (Stone, IAEA, INDC(NDS)-0833, 2021).", "The isomer shift is against NpAl₂, from the density at the nucleus by a straight line that is fitted to the measured shifts of 6 sites. So few sites, of which only one is in a metal, make the known error itself unsure. The one of Np(VI) was missed by 16 mm/s when it was left out of the fit. We haven't compared this nucleus's calculated couplings with measured ones.", "Spin–orbit coupling is left out, which can move the gradients at and beside Tl and Np. In our tests it moved some heavy elements' by next to nothing, and Bi's in Bi₂Se₃ by over half.", "The gradients are those of the magnetic state, whose order, uneven filling of the orbitals or slight distortion can give a site a gradient or an asymmetry that the structure's symmetry forbids.", "The remaining notes are on the crystal's structure and ground state.", "A partly filled 5f shell has several states in r²SCAN, and a calculation can end in one that is up to 0.1 eV per atom above the lowest, with another gap and another ranking of the magnetic orders.", "The ground state's moments on neptunium are the spins alone, without the orbital moments that spin–orbit coupling brings. The real moments on neptunium, and their order, may be quite different, or they may vanish.", "r²SCAN puts the filled 5f levels of neptunium too high and the empty ones too low, so the real gap may be much wider than r²SCAN's. The ground state leaves out spin–orbit coupling, which may narrow or close its gap.", "r²SCAN+rVV10 can choose the wrong magnetic order, or give one to a crystal that really has none."], "caution": "The crystal's structure or ground state is in some doubt; see the notes after the results.", "structure": {"cell": {"a": 4.198, "b": 13.794, "c": 10.937}, "sites": [["Li", "4c", 0, 0.4539, 0.25], ["Tl", "4c", 0, 0.7366, 0.25], ["Np", "4a", 0, 0, 0], ["Se", "4c", 0, 0.0575, 0.25], ["Se", "8f", 0, 0.3682, 0.0481]], "relaxed_in": "r²SCAN+rVV10", "starting_structure": "a calculated one from the Open Quantum Materials Database"}, "values": {"sites": {"Np": {"isomer_shift_mm_per_s": -1, "quadrupole_coupling_mm_per_s": null}}}, "ground_state": {"method": "r²SCAN+rVV10", "program": "dft", "energy_above_hull_meV_per_atom": 16, "magnetic_order": "ferromagnetic", "kind_of_order_is_decided_in_this_method": false}, "notes_on_the_results": {"notes": ["At Np the calculation gives a quadrupole coupling eQVzz of +33.94 mm/s, from Vzz = +17.3 at 65° to its shortest bond (to Se) and η = 0.08, with Vzz in 10²¹ V/m².", "No quadrupole coupling is given as a value, since the f shell may be partly filled, and this calculation can't be relied on for which of its orbitals are filled.", "No hyperfine field is given, since at Np it usually comes mostly from the 5f electrons' orbital moment, which needs spin–orbit coupling.", "The remaining notes are on the crystal's structure and ground state.", "The magnetic order is undecided, since the states that were compared may fill their orbitals differently."]}, "run_times": {"this_property": ["r²SCAN+rVV10 single point with electric field gradients (12 atoms, 144 k-points, spin-polarised, 800 eV cutoff): 5.3 min on 16 vCPUs (Intel Xeon)."]}}